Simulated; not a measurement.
{"formula": "SiC", "space_group": "F-43m", "property": "a dopant's or impurity's charge states, levels and formation energy", "of": {"defect": "Cu on C's site"}, "series": ["Guests on C's site in SiC (F-43m)", "Cu on C's site in different crystals"], "results": {"r²SCAN": {"method": {"name": "r²SCAN supercell at one k-point, searched from several starting structures in PBEsol, corrected for its size, and set against HSE06's band edges, with the energies of the states that are stable or nearly so from a larger supercell of 144 atoms", "program": "VASP 6.6.1 for the supercells and the alignment of the band edges, and our DFT code for the host's permittivities, gap in HSE06 and competing phases, with our own scripts for the search, the relaxations and the size correction", "known_error": "As it's run here, against 45 measured levels of 3d metals on a site (19 in Si or Ge), this method was 0.21 eV off on average, or 17% of the gap (101% at worst), and mostly too high, where guessing mid-gap is 24% off. Any that it didn't find in the gap (8) count as at its edge. That missed our pass mark, since it often mistook the change from one guest to another. As it's run here, 30 levels of 3d metals were 0.19 eV from measured ones on average, or 22% of their mean depth, and mostly too high. Any that it didn't find in the gap (1) count as at its edge. The tests of the method as it's run here weren't blind: the calculation, and our rules for which values count, were refined after results on those cases had been seen, though nothing was fitted to them. With earlier builds and no larger supercell, a blind test passed our mark on 28 levels of Ti to Cu, nearly all in tetrahedral semiconductors, whose depths were 0.18 eV from measured ones on average (21% of the mean depth), though both in gaps of over 3.5 eV were 0.8 eV too high. Formation energies were checked only for 8 interstitial 3d metals in Si, and were 0.43 eV (16%) from measured ones on average, and mostly too low.", "formation_energies": "They are VASP's, all lowered by 0.05 eV, which is our DFT code's difference from it on single points at a charge of +2, each with its own elements. That is because VASP's PAW files here are lighter."}, "values": {"host_band_gap_in_HSE06_eV": 2.23, "stable_charges": [3, 2, 1, 0], "further_charges_may_be_stable": true, "transition_levels": [{"charges": "+3/+2", "above_valence_band_eV": 1.02, "below_conduction_band_eV": 1.2}, {"charges": "+2/+1", "above_valence_band_eV": 1.45, "below_conduction_band_eV": 0.78}, {"charges": "+1/0", "above_valence_band_eV": 1.82, "below_conduction_band_eV": 0.4}], "formation_energy_with_fermi_level_at_valence_band_top_eV": {"+3": 1.76, "+2": 2.78, "+1": 4.23, "0": 6.05, "-1": 8.64}, "formation_energy_with_fermi_level_in_mid_gap_eV": 5.01, "growth_for_these_energies": {"favours_the_defect": "most", "chemical_potentials_from_elements_at_0_K_eV": {"Cu": -0.1, "C": -0.59}, "in_equilibrium_with": ["elemental Si", "solid Cu₄Si from our own calculations"]}, "unpaired_electrons": {"+3": 0, "+2": 1, "+1": null, "0": null}, "capture_of_a_carrier": {"charge_before": 3, "captures": "electron", "zero_phonon_line_eV": 1.2, "relaxation_energy_eV": 0.74, "mean_phonon_energy_meV": null, "huang_rhys_factor": null, "classical_barrier_to_nonradiative_capture_eV": null, "emission_peak_if_radiative_eV": null, "emission_width_at_300_K_eV": null}}, "bader_charges": {"method": "Bader's partition of r²SCAN's density in our DFT code, on VASP's structures and spins, in units of e. They are usually much smaller than formal charges.", "by_the_cell's_charge": {"+3": {"guest": -0.33, "atom_that_it_replaces": -2.89, "nearest_neighbours": [{"element": "Si", "count": 3, "mean_charge": 2.61, "in_the_perfect_crystal": 2.89}, {"element": "C", "count": 3, "mean_charge": -2.75, "in_the_perfect_crystal": -2.89}]}, "+2": {"guest": -0.95, "atom_that_it_replaces": -2.89, "nearest_neighbours": [{"element": "Si", "count": 4, "mean_charge": 2.6, "in_the_perfect_crystal": 2.89}]}, "+1": {"guest": -1.26, "atom_that_it_replaces": -2.89, "nearest_neighbours": [{"element": "Si", "count": 4, "mean_charge": 2.55, "in_the_perfect_crystal": 2.89}]}, "0": {"guest": -1.52, "atom_that_it_replaces": -2.89, "nearest_neighbours": [{"element": "Si", "count": 4, "mean_charge": 2.5, "in_the_perfect_crystal": 2.89}]}}}, "second_code": {"method": "Our DFT code repeated the stable states in r²SCAN as single points on VASP's structures and spins, with its own PAW files and its own energies of the elements. It then searched each for a lower electronic state, with the spin free and the atoms held. The structures, the band edges, any change in a larger supercell and any hydrogen-like estimate are taken from the first calculation, so those aren't checked.", "levels_above_valence_band": {"(+3/+2)": {"VASP_eV": 1.02, "dft_eV": 1.07, "difference_as_percent_of_the_gap": 2.3}, "(+2/+1)": {"VASP_eV": 1.45, "dft_eV": 1.45, "difference_as_percent_of_the_gap": 0.2}, "(+1/0)": {"VASP_eV": 1.82, "dft_eV": 1.83, "difference_as_percent_of_the_gap": 0.2}}, "formation_energy_from_the_elements_in_mid_gap": {"VASP_eV": 5.55, "dft_eV": 5.5, "difference_as_percent": -0.9}, "search_by_charge": {"+3": "It found no state more than 0.05 eV lower.", "+2": "It found no state more than 0.05 eV lower.", "+1": "It found no state more than 0.05 eV lower.", "0": "It found no state more than 0.05 eV lower."}}, "g0w0": {"method": "Our DFT code ran G₀W₀ from r²SCAN, without spin–orbit coupling, on the host's own cell, with a k-mesh of 6×6×6, and on the defect's closed shells, with the supercell's 72 sites and one k-point. A closed shell's quasiparticle gives the level with the atoms held, and our own code corrects that for the cell's size, taking its charge as a point. VASP's energy of the relaxation that follows is added where an electron leaves, and subtracted where one arrives. A level that takes several electrons at once is the mean of its steps. These levels weren't converged in the cell's size or checked against measurements, and a d or f level can depend strongly on the functional from which G₀W₀ starts.", "host's_gap_eV": 2.59, "levels": {"(+3/+2)": {"r²SCAN's_level_as_percent_of_HSE06's_gap": 46, "G₀W₀'s_level_above_its_valence_band_eV": 0.99, "as_percent_of_its_gap": 38, "steps": [{"from_charge": 3, "to_charge": 2, "G₀W₀'s_level_with_the_atoms_held_eV": 1.63, "r²SCAN's_relaxation_energy_eV": 0.74, "change_in_a_larger_supercell_eV": 0.11}]}, "(+2/+1)": {"r²SCAN's_level_as_percent_of_HSE06's_gap": 65, "G₀W₀'s_level_above_its_valence_band_eV": 1.47, "as_percent_of_its_gap": 57, "steps": [{"from_charge": 1, "to_charge": 2, "G₀W₀'s_level_with_the_atoms_held_eV": 0.98, "r²SCAN's_relaxation_energy_eV": 0.38, "change_in_a_larger_supercell_eV": 0.12}]}}}}, "HSE06": {"method": {"name": "HSE06 supercell at one k-point, with the atoms relaxed from where r²SCAN left them after a search in PBEsol, and also from where the other hybrid did, and corrected for its size, with r²SCAN's changes of energy in a larger supercell of 144 atoms", "program": "Our DFT code, after the semilocal runs in VASP 6.6.1, with our own scripts for the search, the relaxations and the size correction", "known_error": "As it's run here, against 45 measured levels of 3d metals on a site (19 in Si or Ge), this method was 0.18 eV off on average, or 16% of the gap (101% at worst), where guessing mid-gap is 24% off. Any that it didn't find in the gap (7) count as at its edge. That missed our pass mark, since it often mistook the change from one guest to another. As it's run here, 30 levels of 3d metals were 0.18 eV from measured ones on average, or 21% of their mean depth. Any that it didn't find in the gap (5) count as at its edge. The tests of the method as it's run here weren't blind: the calculation, and our rules for which values count, were refined after results on those cases had been seen, though nothing was fitted to them."}, "values": {"host_band_gap_eV": 2.23, "stable_charges": [3, 2, 1, 0], "further_charges_may_be_stable": true, "transition_levels": [{"charges": "+3/+2", "above_valence_band_eV": 1.19, "below_conduction_band_eV": 1.04}, {"charges": "+2/+1", "above_valence_band_eV": 1.35, "below_conduction_band_eV": 0.87}, {"charges": "+1/0", "above_valence_band_eV": 1.78, "below_conduction_band_eV": 0.45}]}}, "DD-RSH-CAM": {"method": {"name": "DD-RSH-CAM supercell at one k-point, with the atoms relaxed from where r²SCAN left them after a search in PBEsol, and corrected for its size, with r²SCAN's changes of energy in a larger supercell of 144 atoms", "program": "Our DFT code, after the semilocal runs in VASP 6.6.1, with our own scripts for the search, the relaxations and the size correction", "known_error": "As it's run here, against 42 measured levels of 3d metals on a site (19 in Si or Ge), this method was 0.23 eV off on average, or 19% of the gap (89% at worst), where guessing mid-gap is 24% off. Any that it didn't find in the gap (7) count as at its edge. That missed our pass mark, since it often mistook the change from one guest to another. It gave no value for 3 more. As it's run here, 27 levels of 3d metals were 0.44 eV from measured ones on average, or 51% of their mean depth. We count that as a miss. Any that it didn't find in the gap (7) count as at its edge. It gave no value for 3 more, which may be the harder ones. The tests of the method as it's run here weren't blind: the calculation, and our rules for which values count, were refined after results on those cases had been seen, though nothing was fitted to them."}, "values": {"host_band_gap_eV": 2.44, "stable_charges": [3, 2, 1, 0], "further_charges_may_be_stable": true, "transition_levels": [{"charges": "+3/+2", "above_valence_band_eV": 1.31, "below_conduction_band_eV": 1.14}, {"charges": "+2/+1", "above_valence_band_eV": 1.58, "below_conduction_band_eV": 0.87}, {"charges": "+1/0", "above_valence_band_eV": 1.95, "below_conduction_band_eV": 0.49}]}}}, "agreement": "The functionals r²SCAN, HSE06 and DD-RSH-CAM agree that this defect can turn positive (a donor level), and that it is stable at a charge of +3, +2, +1 and 0. A level counts here however deep it is, and needn't dope the crystal. Further charges may be stable in each. Of the levels that can be compared, (+3/+2) differs most: r²SCAN, HSE06 and DD-RSH-CAM put it 46%, 53% and 54% of the way up their gaps, and differ by 8% of the gap. These results aren't independent: the hybrids start from r²SCAN's structures and spins, or from each other's, and try no other charge, and r²SCAN takes HSE06's band edges. At a charge of 0 their spins differ, with a net moment of 3 μB in r²SCAN, 3 μB in HSE06 and 1 μB in DD-RSH-CAM.", "formation_energy_from_the_elements_in_mid_gap": {"about": "The guest comes from its element at 0 K, and any atom that it replaces returns to its own, so no compound limits their chemical potentials. The Fermi level is in the middle of HSE06's gap, and each method has its own lowest charge there. The elements have r²SCAN's structures and magnetic orders in each method, but for weak moments and moves worth under 0.05 eV, and any change that r²SCAN found in a larger supercell is added in each. Unless it's noted otherwise, the r²SCAN and rev-vdW-DF2 values are VASP's, shifted by our DFT code's difference from it on single points in r²SCAN. The HSE06 value comes from the same code and supercells as its levels, with no dispersion forces. The rev-vdW-DF2 value comes from single points in VASP on r²SCAN's structures and spins, at each charge within 0.5 eV of the lowest in r²SCAN. HSE06's and rev-vdW-DF2's formation energies haven't been checked against measurements.", "r²SCAN": {"program": "VASP, shifted towards our DFT code", "charge": 2, "energy_eV": 5.5}, "HSE06": {"no_value": "It isn't settled in this method."}, "rev-vdW-DF2": {"program": "VASP, shifted towards our DFT code", "charge": 2, "energy_eV": 5.32}, "agreement": {"on_the_sign": "they agree", "spread_eV": 0.18, "spread_as_percent_of_the_mean_size": 3}}, "explaining_quantities": {"about": "These are for the first supercell, and the charges that came out stable, except those whose energy is only an estimate. Each functional relaxes from the last one's structure, and stops once it's predicted to gain under 8 meV more (16 in r²SCAN, after its first step), so distances may be a few hundredths of an Å off its own minimum, or still the last one's. One k-point can split bonds that should be equal, by as much as 6% for a soft centre in a narrow gap, and so a splitting of that size doesn't show a real distortion. A guest's move off its site may be false too. Orbitals are Kohn–Sham ones at the supercell's one k-point, which misses the band edges, and count from that functional's own valence-band top with no correction for the cell's charge, so they aren't transition levels. The nearest atoms needn't all be bonded.", "host_band_edges_on_r²SCAN's_structure_with_the_mean_potentials_aligned": {"r²SCAN": {"valence_band_top_eV": 0.0, "conduction_band_bottom_eV": 1.72}, "HSE06": {"valence_band_top_eV": -0.49, "conduction_band_bottom_eV": 1.74}}, "host_static_permittivity_in_r²SCAN_principal_values": [9.9, 9.9, 9.9], "r²SCAN": {"moments_and_shares": "within VASP's atomic spheres", "nearest_atoms_of_the_replaced_atom_Å": {"Si": [1.89, 1.89, 1.89, 1.89]}, "by_charge": {"+3": {"nearest_atoms_Å": {"C": [2.12, 2.13, 2.13], "Si": [2.18, 2.19, 2.19, 2.59, 2.59, 2.59]}, "guest_off_its_site_Å": 1.36, "largest_move_of_a_host_atom_Å": 0.29, "the_cell's_moment_μB": 0, "highest_filled_orbital": {"eV": -0.37, "percent_on_the_guest": 2}, "lowest_empty_orbital": {"eV": 1.91, "percent_on_the_guest": 18}}, "+2": {"nearest_atoms_Å": {"Si": [2.15, 2.15, 2.22, 2.24]}, "guest_off_its_site_Å": 0.19, "largest_move_of_a_host_atom_Å": 0.37, "the_cell's_moment_μB": 1, "moment_on_the_guest_μB": 0.15, "highest_filled_orbital": {"eV": 0.89, "percent_on_the_guest": 29}, "lowest_empty_orbital": {"eV": 1.57, "percent_on_the_guest": 28}}, "+1": {"is_settled": false, "nearest_atoms_Å": {"Si": [2.1, 2.1, 2.2, 2.21]}, "guest_off_its_site_Å": 0.24, "largest_move_of_a_host_atom_Å": 0.36, "the_cell's_moment_μB": 0, "highest_filled_orbital": {"eV": 1.13, "percent_on_the_guest": 29}, "lowest_empty_orbital": {"eV": 1.84, "percent_on_the_guest": 32}}, "0": {"is_settled": false, "nearest_atoms_Å": {"Si": [2.11, 2.11, 2.11, 2.11]}, "guest_off_its_site_Å": 0.01, "largest_move_of_a_host_atom_Å": 0.23, "the_cell's_moment_μB": 3, "moment_on_the_guest_μB": 0.53, "highest_filled_orbital": {"eV": 1.36, "percent_on_the_guest": 34}, "lowest_empty_orbital": {"eV": 2.05, "percent_on_the_guest": 29}}}}, "HSE06": {"moments_and_shares": "Hirshfeld's and Voronoi's, in our DFT code", "nearest_atoms_of_the_replaced_atom_Å": {"Si": [1.89, 1.89, 1.89, 1.89]}, "by_charge": {"+3": {"nearest_atoms_Å": {"C": [2.12, 2.12, 2.12], "Si": [2.2, 2.2, 2.21, 2.59, 2.59, 2.59]}, "guest_off_its_site_Å": 1.36, "largest_move_of_a_host_atom_Å": 0.31, "the_cell's_moment_μB": 0, "highest_filled_orbital": {"eV": -0.37, "percent_on_the_guest": 2}, "lowest_empty_orbital": {"eV": 2.52, "percent_on_the_guest": 8}}, "+2": {"nearest_atoms_Å": {"Si": [2.17, 2.17, 2.26, 2.27]}, "guest_off_its_site_Å": 0.21, "largest_move_of_a_host_atom_Å": 0.4, "the_cell's_moment_μB": 1, "moment_on_the_guest_μB": 0.18, "highest_filled_orbital": {"eV": 1.14, "percent_on_the_guest": 19}, "lowest_empty_orbital": {"eV": 2.18, "percent_on_the_guest": 15}}, "+1": {"nearest_atoms_Å": {"Si": [2.12, 2.12, 2.22, 2.23]}, "guest_off_its_site_Å": 0.26, "largest_move_of_a_host_atom_Å": 0.39, "the_cell's_moment_μB": 0, "highest_filled_orbital": {"eV": 1.29, "percent_on_the_guest": 18}, "lowest_empty_orbital": {"eV": 2.54, "percent_on_the_guest": 18}}, "0": {"nearest_atoms_Å": {"Si": [2.13, 2.13, 2.13, 2.13]}, "guest_off_its_site_Å": 0.01, "largest_move_of_a_host_atom_Å": 0.25, "the_cell's_moment_μB": 3, "moment_on_the_guest_μB": 0.62, "highest_filled_orbital": {"eV": 1.53, "percent_on_the_guest": 22}, "lowest_empty_orbital": {"eV": 2.65, "percent_on_the_guest": 13}}}}, "DD-RSH-CAM": {"moments_and_shares": "Hirshfeld's and Voronoi's, in our DFT code", "nearest_atoms_of_the_replaced_atom_Å": {"Si": [1.89, 1.89, 1.89, 1.89]}, "by_charge": {"+3": {"nearest_atoms_Å": {"C": [2.13, 2.13, 2.13], "Si": [2.21, 2.21, 2.21, 2.59, 2.6, 2.6]}, "guest_off_its_site_Å": 1.35, "largest_move_of_a_host_atom_Å": 0.32, "the_cell's_moment_μB": 0, "highest_filled_orbital": {"eV": -0.38, "percent_on_the_guest": 2}, "lowest_empty_orbital": {"eV": 2.76, "percent_on_the_guest": 7}}, "+2": {"nearest_atoms_Å": {"Si": [2.18, 2.18, 2.27, 2.28]}, "guest_off_its_site_Å": 0.22, "largest_move_of_a_host_atom_Å": 0.41, "the_cell's_moment_μB": 1, "moment_on_the_guest_μB": 0.16, "highest_filled_orbital": {"eV": 1.24, "percent_on_the_guest": 18}, "lowest_empty_orbital": {"eV": 2.51, "percent_on_the_guest": 13}}, "+1": {"nearest_atoms_Å": {"Si": [2.12, 2.13, 2.24, 2.24]}, "guest_off_its_site_Å": 0.26, "largest_move_of_a_host_atom_Å": 0.4, "the_cell's_moment_μB": 0, "highest_filled_orbital": {"eV": 1.4, "percent_on_the_guest": 17}, "lowest_empty_orbital": {"eV": 2.85, "percent_on_the_guest": 16}}, "0": {"nearest_atoms_Å": {"Si": [2.11, 2.12, 2.16, 2.21]}, "guest_off_its_site_Å": 0.25, "largest_move_of_a_host_atom_Å": 0.34, "the_cell's_moment_μB": 1, "moment_on_the_guest_μB": 0.2, "highest_filled_orbital": {"eV": 1.68, "percent_on_the_guest": 17}, "lowest_empty_orbital": {"eV": 3.01, "percent_on_the_guest": 14}}}}}, "structure": {"host": {"relaxed_in": "r²SCAN", "relaxed_by": "our DFT code", "cell": {"a": 4.357}, "sites": [["Si", "4a", 0, 0, 0], ["C", "4c", 0.25, 0.25, 0.25]], "starting_structure": "a measured one from the Crystallography Open Database"}, "defect_in_r²SCAN": {"supercell_vectors_Å": [[0.0, -4.357, 8.713], [8.713, 0.0, 4.357], [-4.357, 8.713, 0.0]], "the_16_nearest_atoms_from_the_guest_by_charge_Å": {"+3": [["C", 1.4, -0.77, 1.39], ["C", -0.77, 1.41, 1.39], ["C", 1.4, 1.4, -0.78], ["Si", 0.43, -2.1, 0.43], ["Si", 0.43, 0.44, -2.1], ["Si", -2.1, 0.44, 0.43], ["Si", 0.31, 0.32, 2.55], ["Si", 0.31, 2.56, 0.3], ["Si", 2.56, 0.31, 0.3], ["C", -0.81, -2.99, 1.41], ["C", 1.42, -2.99, -0.81], ["C", 1.42, -0.79, -3.0], ["C", -3.01, -0.79, 1.41], ["C", -3.0, 1.42, -0.8], ["C", -0.8, 1.42, -3.0], ["Si", -1.99, -1.98, -1.99]], "+2": [["Si", 1.35, 1.05, -1.3], ["Si", -1.32, 1.05, 1.33], ["Si", -1.21, -1.42, -1.21], ["Si", 1.23, -1.41, 1.22], ["C", 0.02, 2.01, -2.19], ["C", 0.02, 2.01, 2.21], ["C", -2.2, 2.02, 0.01], ["C", 2.23, 2.01, 0.02], ["C", -2.17, -0.17, -2.17], ["C", 2.2, -0.17, 2.19], ["C", -2.25, -0.2, 2.27], ["C", 2.27, -0.2, -2.24], ["C", 0.02, -2.38, -2.18], ["C", -2.19, -2.38, 0.02], ["C", 0.0, -2.37, 2.2], ["C", 2.21, -2.38, -0.01]], "+1, not settled": [["Si", -1.39, 0.96, 1.25], ["Si", 1.37, 0.94, -1.3], ["Si", 1.24, -1.43, 1.12], ["Si", -1.24, -1.41, -1.16], ["C", -0.01, 1.93, 2.15], ["C", 0.01, 1.93, -2.2], ["C", 2.24, 1.98, -0.02], ["C", -2.26, 2.01, -0.02], ["C", 2.2, -0.23, 2.16], ["C", -2.21, -0.22, -2.21], ["C", -0.01, -2.4, 2.14], ["C", -2.3, -0.25, 2.27], ["C", -0.01, -2.4, -2.18], ["C", 2.28, -0.27, -2.3], ["C", -2.23, -2.43, 0.0], ["C", 2.22, -2.46, -0.04]], "0, not settled": [["Si", 1.21, 1.23, -1.22], ["Si", -1.22, -1.21, -1.22], ["Si", 1.22, -1.22, 1.22], ["Si", -1.22, 1.23, 1.21], ["C", 2.21, 0.0, -2.23], ["C", -2.23, -2.21, 0.0], ["C", -0.01, -2.22, -2.22], ["C", 2.22, -2.23, 0.0], ["C", -2.22, 0.01, 2.22], ["C", 2.22, 2.22, 0.0], ["C", 2.22, 0.0, 2.22], ["C", 0.0, 2.23, 2.21], ["C", -0.01, -2.22, 2.23], ["C", -2.23, 2.23, 0.0], ["C", -0.01, 2.23, -2.23], ["C", -2.23, 0.01, -2.23]]}}}, "notes": {"on all the methods": ["Charges from +3 to −3 were calculated, in a supercell of 72 atoms whose images lie 9.7 Å apart. There, at one mean-value k-point, away from Γ, VASP relaxed 65 defect structures with PBEsol, and then, with r²SCAN, the best at each charge that the defect held. A relaxation stops, often at its first step in the second functional, once it is predicted to gain under 4 meV more in the first or 8 meV in the second (16 after its first step), and that gain is counted. One that runs out of steps may have up to 50 meV left. The size correction (after Kumagai and Oba) uses a static permittivity of 9.9. Of the structures in PBEsol, 36 began from random distortions, at charges of +3, +2, +1, 0 and −1. Where PBEsol left other forms near the best there, the lowest few were relaxed in r²SCAN too. Last, three in PBEsol began from the best structure of a nearby charge. That stage found no clearly lower state that is counted.", "No charge more positive than +3 was calculated, though it may reach one, so a level may be missing, and the formation energy too high.", "Only the nearest neighbours are listed, so longer bonds may be left out.", "Every value leaves out spin–orbit coupling, which in r²SCAN hardly changes the host's gap.", "The host was relaxed with its symmetry kept. On a coarser k-mesh that both codes took, VASP's gap with the supercell's PAW files differs from our DFT code's in HSE06 by +0.004 eV (+0.2%), and in DD-RSH-CAM by +0.025 eV (+1.0%).", "DD-RSH-CAM's share of exact exchange comes from the electronic permittivity in r²SCAN, and wasn't made self-consistent. Fitted to the screening in the random-phase approximation on r²SCAN's bands, its inverse range is 1.45 Å⁻¹.", "The search can still miss a lower structure. In 91 settled defects of a random sample, twelve further random starting structures at each charge that they held lowered the least energy at some Fermi level by over 0.1 eV in 11, in r²SCAN's first supercell. The median of those falls was 0.4 eV (17% of the gap), and the largest 1.9 eV. Counting unstable charges too, 27 of 424 states fell by over 0.1 eV. This record's values include no such further random structures.", "To scale any error here, 0.1 eV is 4.5% of this crystal's gap in HSE06. The tests and other runs of ours that the methods' notes cite mostly used earlier builds of the programs."], "on r²SCAN": ["Aligned by the mean electrostatic potential, HSE06's valence-band top lies 0.49 eV below r²SCAN's, and its conduction-band bottom 0.01 eV above r²SCAN's, whose gap is 1.72 eV with the supercell's settings. Unless it is said below, a deep level stays put while those edges move, so its depth changes by that edge's shift.", "With r²SCAN, VASP also relaxed the states that are stable or nearly so in a larger supercell, of 144 atoms whose images lie 12.7 Å apart, and corrected them likewise. That changed their energies by −0.17 eV at +3, −0.06 eV at +2, +0.06 eV at +1 and −0.06 eV at 0. The results include those changes, while the structures and the relaxation that follows a capture are the first cell's. Any other charge takes the change of the nearest one that was repeated. Counting from the valence-band top, the first cell alone gave (+3/+2) at 0.92 eV; (+2/+1) at 1.33 eV; (+1/0) at 1.94 eV. A still larger cell might move (+3/+2), (+2/+1) and (+1/0) by up to as much again, either way.", "No negative state was found to be stable in the gap (though the crossing (0/−1) lies only 0.36 eV inside the conduction band).", "At a charge of 0, with three unpaired electrons and 31% of the atoms' spin on one Cu, it has 4 Si at 2.11 Å, where C had 4 Si at 1.89 Å. At a charge of +1, it has 4 Si at 2.10 to 2.21 Å, where C had 4 Si at 1.89 Å. At a charge of +2, with one unpaired electron and 60% of the atoms' spin on one Cu and two Si, it has 4 Si at 2.15 to 2.24 Å, where C had 4 Si at 1.89 Å. At a charge of +3, it has 3 C at 2.13 Å and 3 Si at 2.19 Å, where C had 4 Si at 1.89 Å (of which 1 Si is now 3.44 Å away), and lies 1.4 Å off the site.", "At a charge of +3 the defect can capture an electron from the conduction-band bottom, which frees 1.20 eV. The atoms then move, by 10.1 amu^½ Å in mass-weighted distance, and give 0.74 eV to phonons, so the emission peaks at 0.46 eV. Of that relaxation, 0.12 eV is the correction for the cell's size, mostly for the ions' polarisation beyond it. The motion and its forces are only those within the cell. Any error in HSE06's gap passes into these energies. So this capture's relaxation probably includes a step from one well to another, which one pair of parabolas doesn't describe, and no phonon energy, Huang–Rhys factor, barrier or width is given. With the atoms held, the captured electron's level lies near its band as the supercell's own run has that, which needn't be at the edge from which these energies count. So it may be mixed with that band's states, which would weaken the forces, and the phonons' energy, the Huang–Rhys factor and any emission's width aren't settled. This isn't the light of a transition within Cu's own d or f shells, which wasn't calculated. By these energies so much of what the capture frees goes to phonons that it would hardly give light, so its peak is only for information. In our tests of an earlier version of this method in GaN, emission peaks were 0.15 to 0.9 eV too low, or 4 to 26% of its gap.", "Where Cu has a partly filled d or f shell, its levels are less sure, since r²SCAN misplaces such a shell. The spin isn't settled, since in the first supercell, with two unpaired electrons the charge of +1 lies only about 0.03 eV higher than with none; and with one unpaired electron the charge of 0 lies only about 0.01 eV higher than with three. No sure result came of the search for a distortion that traps an electron at a charge of +1, so a lower state at a charge of 0 may have been missed.", "These further numbers aren't settled. At a charge of 0 the search for a trapped electron found one that is bound by 0.60 eV, but its level reached the gap's other edge, where this method can't follow it. The distortion that traps the electron costs 0.37 eV, so that its light would peak at 1.26 eV.", "With the Fermi level at the valence-band top, the formation energy is 11.81 eV at a charge of −2 and 15.58 eV at −3. By these runs those charges are never stable, and in a larger cell the defect may not keep them.", "The size correction reaches 2.0 eV in the first supercell, so the energy at a charge of +3 is less sure.", "The chemical potentials rest on energies at 0 K in r²SCAN, by our DFT code, of the elements, the host and any competing phases, each relaxed within its symmetry and searched for lower magnetic states in small cells. Those phases were picked from lists of known and predicted crystals by earlier calculations and learned potentials' estimates, so one may have been missed. Unmeasured cells that seem to be only the host with a little of the guest weren't counted.", "The potentials depend on a compound of which our lists have no measured structure. If it isn't really so stable, the defect would usually cost less."], "on HSE06": ["Our DFT code then relaxed the perfect cell and eleven of the defect's structures in HSE06, on the same lattice. The perfect cell's atoms hardly moved. The valence-band top is the perfect cell's highest level, moved by HSE06's step from its k-point to the true top, and the gap of 2.2 eV is HSE06's by our DFT code.", "At each structure's end our DFT code searched for a lower electronic state, with the net spin free. The atoms were held in that search, so it can miss a state that is lower only once they have moved. For the states that count it found none more than 0.03 eV lower.", "At a charge of 0 the defect was also relaxed from the structure and spin that it has in DD-RSH-CAM, which gave no clearly lower state that it holds tightly.", "With r²SCAN, VASP also relaxed the states that are stable or nearly so in a larger supercell, of 144 atoms whose images lie 12.7 Å apart, and corrected them likewise. That changed their energies by −0.17 eV at +3, −0.06 eV at +2, +0.06 eV at +1 and −0.06 eV at 0. HSE06 wasn't run in that cell, and its energies at those charges are given the same changes. A still larger cell might move a level by up to as much again, either way. Any other charge takes the change of the nearest one that was repeated.", "As the Fermi level rises through the gap, the defect's charge goes from +3 to +2, then +1, then 0. (+3/+2) lies 1.19 eV above the valence-band top and 1.04 eV below the conduction-band bottom. (+2/+1) lies 1.35 eV above the valence-band top and 0.87 eV below the conduction-band bottom. (+1/0) lies 1.78 eV above the valence-band top and 0.45 eV below the conduction-band bottom. No negative state was found to be stable in the gap (though the crossing (0/−1) lies only 0.20 eV inside the conduction band).", "Counting from the valence-band top, the study from r²SCAN's energies, in the same gap, has (+3/+2) at 1.02 eV; (+2/+1) at 1.44 eV; (+1/0) at 1.82 eV.", "At a charge of 0, with three unpaired electrons and 56% of the atoms' spin on one Cu and four Si, it has 4 Si at 2.13 Å, where C had 4 Si at 1.89 Å. At a charge of +1, it has 4 Si at 2.12 to 2.23 Å, where C had 4 Si at 1.89 Å, and lies 0.3 Å off the site. At a charge of +2, with one unpaired electron and 49% of the atoms' spin on one Cu and two Si, it has 4 Si at 2.17 to 2.27 Å, where C had 4 Si at 1.89 Å. At a charge of +3, it has 3 C at 2.12 Å and 3 Si at 2.20 Å, where C had 4 Si at 1.89 Å (of which 1 Si is now 3.43 Å away), and lies 1.4 Å off the site.", "The defect's own relaxation in HSE06 gained 0.01 eV at +3, 0.02 eV at +2, 0.02 eV at +1, 0.02 eV at 0, 0.02 eV at −1, 0.02 eV at −2 and 0.02 eV at −3.", "At a charge of +2 the defect can capture a hole from the valence-band top, which frees 1.19 eV. Its luminescence isn't settled, since in one parabola the forces would account for under half of the relaxation within the cell (as where a bond forms or breaks, or more rarely where one k-point sets the two states' unlike orientations apart in energy). The atoms then move, by 9.8 amu^½ Å in mass-weighted distance. Any error in HSE06's gap passes into these energies.", "Where Cu has a partly filled d or f shell, its levels are less sure, since its starting structures and spins come from semilocal functionals, and a hybrid too can misplace such a shell. No sure result came of the search for a distortion that traps an electron at a charge of +1, so a lower state at a charge of 0 may have been missed.", "The charge +2 is stable by only 0.08 eV, which is within this method's error, so it may not be stable at all."], "on DD-RSH-CAM": ["Our DFT code then relaxed the perfect cell and ten of the defect's structures in DD-RSH-CAM, on the same lattice. The perfect cell's atoms hardly moved. The valence-band top is the perfect cell's highest level, moved by DD-RSH-CAM's step from its k-point to the true top, and the gap of 2.4 eV is DD-RSH-CAM's by our DFT code. DD-RSH-CAM's share of exact exchange falls from 100% at short range to 15% at long range, which is the inverse of the crystal's electronic permittivity, and is half way between at 0.3 Å.", "At each structure's end our DFT code searched for a lower electronic state, with the net spin free. The atoms were held in that search, so it can miss a state that is lower only once they have moved. For the states that count it found none more than 0.03 eV lower.", "With r²SCAN, VASP also relaxed the states that are stable or nearly so in a larger supercell, of 144 atoms whose images lie 12.7 Å apart, and corrected them likewise. That changed their energies by −0.17 eV at +3, −0.06 eV at +2, +0.06 eV at +1 and −0.06 eV at 0. DD-RSH-CAM wasn't run in that cell, and its energies at those charges are given the same changes. A still larger cell might move a level by up to as much again, either way. Any other charge takes the change of the nearest one that was repeated.", "As the Fermi level rises through the gap, the defect's charge goes from +3 to +2, then +1, then 0. (+3/+2) lies 1.31 eV above the valence-band top and 1.14 eV below the conduction-band bottom. (+2/+1) lies 1.58 eV above the valence-band top and 0.87 eV below the conduction-band bottom. (+1/0) lies 1.95 eV above the valence-band top and 0.49 eV below the conduction-band bottom. No negative state was found to be stable in the gap (though the crossing (0/−1) lies only 0.21 eV inside the conduction band).", "Counting from the valence-band top, the study from r²SCAN's energies, in HSE06's gap of 2.2 eV, has (+3/+2) at 1.02 eV; (+2/+1) at 1.44 eV; (+1/0) at 1.82 eV. That puts (+3/+2) 1.20 eV, (+2/+1) 0.78 eV and (+1/0) 0.40 eV below HSE06's conduction-band bottom.", "At a charge of 0, with one unpaired electron and 42% of the atoms' spin on one Si and one Cu, it has 4 Si at 2.11 to 2.21 Å, where C had 4 Si at 1.89 Å, and lies 0.3 Å off the site. At a charge of +1, it has 4 Si at 2.12 to 2.24 Å, where C had 4 Si at 1.89 Å, and lies 0.3 Å off the site. At a charge of +2, with one unpaired electron and 48% of the atoms' spin on one Cu and two Si, it has 4 Si at 2.18 to 2.28 Å, where C had 4 Si at 1.89 Å. At a charge of +3, it has 3 C at 2.13 Å and 6 Si at 2.21 to 2.60 Å, where C had 4 Si at 1.89 Å (of which 1 Si is now 3.41 Å away), and lies 1.3 Å off the site.", "The defect's own relaxation in DD-RSH-CAM gained 0.02 eV at +3, 0.04 eV at +2, 0.04 eV at +1, 0.04 eV at 0, 0.04 eV at −1, 0.04 eV at −2 and 0.03 eV at −3.", "At a charge of +2 the defect can capture a hole from the valence-band top, which frees 1.31 eV. Its luminescence isn't settled, since in one parabola the forces would account for under half of the relaxation within the cell (as where a bond forms or breaks, or more rarely where one k-point sets the two states' unlike orientations apart in energy). The atoms then move, by 9.6 amu^½ Å in mass-weighted distance. Any error in DD-RSH-CAM's gap passes into these energies.", "Where Cu has a partly filled d or f shell, its levels are less sure, since its starting structures and spins come from semilocal functionals, and a hybrid too can misplace such a shell. No sure result came of the search for a distortion that traps an electron at a charge of +1, so a lower state at a charge of 0 may have been missed."]}, "run_times": ["HSE06 single point, with a search for lower states, in our DFT code (72 atoms): 85 s on 8 vCPUs (AMD EPYC).", "HSE06 relaxation, with a search for lower states, in our DFT code, 2 runs (72 atoms): 34 to 140 s each on 8 vCPUs (AMD EPYC).", "HSE06 band edges of the host in our DFT code (2 atoms): 5 s on 16 vCPUs (AMD EPYC).", "HSE06 relaxation, with a search for lower states, in our DFT code, 11 runs (72 atoms): 12 to 34 s each on one H200.", "DD-RSH-CAM single point, with a search for lower states, in our DFT code (72 atoms): 107 s on 8 vCPUs (AMD EPYC).", "DD-RSH-CAM relaxation, with a search for lower states, in our DFT code, 2 runs (72 atoms): 48 to 261 s each on 8 vCPUs (AMD EPYC, Intel Xeon).", "DD-RSH-CAM band edges of the host in our DFT code (2 atoms): 7 s on 16 vCPUs (AMD EPYC).", "DD-RSH-CAM relaxation, with a search for lower states, in our DFT code, 10 runs (72 atoms): 20 to 58 s each on one H200.", "HSE06 single point, with a search for lower states, in our DFT code (72 atoms): 10 s on one H200.", "DD-RSH-CAM single point, with a search for lower states, in our DFT code (72 atoms): 14 s on one H200.", "HSE06 single point of a reference in our DFT code, 2 runs (1 to 4 atoms): 16 to 20 s each on 8 vCPUs (AMD EPYC).", "r²SCAN single point, with a search for lower states, in our DFT code, 5 runs (72 atoms): 24 to 104 s each on 8 vCPUs (AMD EPYC, Intel Xeon).", "r²SCAN single point of a reference in our DFT code, 2 runs (1 to 4 atoms): 4 to 5 s each on 8 vCPUs (AMD EPYC).", "G₀W₀ of the host in our DFT code (2 atoms): 7 s on 16 vCPUs (AMD EPYC).", "G₀W₀ of a doped supercell in our DFT code, 2 runs (72 atoms): 35 to 36 s each on 16 vCPUs (AMD EPYC)."]}